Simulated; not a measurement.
{"formula": "Ag3IrO4", "space_group": "P4_122", "property": "Bader charges", "method": {"name": "r²SCAN, with Bader's analysis of the density", "program": "our DFT code", "known_error": "In our tests on over 100 crystals, our DFT code's and VASP's mean charges of an element differed by 0.01 e in the median, and by about 0.3 e at most, in perchlorates, where our DFT code's match a calculation with all the electrons."}, "notes": ["Sites are numbered by element in the order of the structure's list, and are given only where an element's atoms differ by 0.05 e or more.", "A Bader charge is not an oxidation state: in a salt it's usually smaller, and in an alloy it also counts how the atoms share the space.", "Our own script averages the atoms' charges, and gives any maximum of the density on a bond between two like atoms of a non-metal or metalloid to those atoms.", "The values leave out spin–orbit coupling.", "The remaining notes are on the crystal's structure and ground state.", "With spin–orbit coupling a gap in r²SCAN is usually too narrow, so it needn't be nearer the real one than the gap without.", "The magnetic orders were compared without spin–orbit coupling, which is strong on Ir, and can change which is lowest.", "r²SCAN can choose the wrong magnetic order, or give one to a crystal that really has none."], "caution": "The crystal's structure or ground state is in some doubt; see the notes after the results.", "structure": {"cell": {"a": 7.225, "c": 8.277}, "sites": [["Ag", "4a", 0, 0.186, 0], ["Ag", "4a", 0, 0.7513, 0], ["Ag", "4b", 0.5, 0.7984, 0], ["Ir", "4b", 0.5, 0.2779, 0], ["O", "8d", 0.0852, 0.3122, 0.7404], ["O", "8d", 0.3072, 0.473, 0.9858]], "relaxed_in": "r²SCAN", "starting_structure": "a calculated one from the Alexandria database"}, "values": {"mean_charges_e": {"Ag": 0.63, "Ir": 1.98, "O": -0.96}, "charges_of_unlike_sites_e": {"Ag1": 0.62, "Ag2": 0.55, "Ag3": 0.7}, "mean_basin_volumes_Å3": {"Ag": 17.8, "Ir": 11.4, "O": 10.8}}, "ground_state": {"method": "r²SCAN", "program": "our DFT code", "energy_above_hull_meV_per_atom": 54, "magnetic_order": "antiferromagnetic"}, "notes_on_the_results": {"notes": ["The remaining notes are on the crystal's structure and ground state.", "Without a U, the gap in r²SCAN of a compound with moments on an open d shell can be several times too narrow."]}, "run_times": {"this_property": ["Our DFT code, r²SCAN single point with Bader charges (64 atoms, 108 k-points, spin-polarised): 6.0 min on 16 vCPUs (AMD EPYC)."]}}